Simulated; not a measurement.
{"compound": "Nd(C2H12B2N)3(thf)", "formula": "C10H44B6N3NdO", "g_per_mol": 431.6, "ligands_with_charges_guessed_from_their_bond_lengths": {"C2H12B2N": "[BH3-][N+]([BH3-])(C)C, bound by 2 B and 4 H", "thf": "C1CCOC1, bound by 1 O"}, "crystal": "The start is a measured structure (at 193 K, Scott R. Daly et al., 2012, doi:10.1021/ic201852j; COD 4329579). Some of its sites were disordered, and only one of each was kept. As it's used here, it's in Pca2_1 and is made of molecules, with 8 C10H44B6N3NdO in a primitive cell.", "method": "Plane-wave PAW DFT in VASP 6.6.1, at 520 eV, without spin–orbit coupling. rev-vdW-DF2 relaxed the crystal, with its cell and in its starting symmetry unless a mode at Γ proved clearly unstable, and the free molecule. r²SCAN-D4, r²SCAN+rVV10 and, in all but the dearest crystals, PBE0-D4 are single points on those structures. The compound is taken to stay this crystal and to evaporate whole: melting, other crystal forms, the loss of a ligand and decomposition weren't calculated, so a value doesn't show that it can be sublimed. Each molecule is in a cube that keeps it over 9 Å from its images, with a dipole correction. The crystal's k-mesh is 2×1×1 for its energies, in a primitive cell of 10.3×20.4×21.5 Å, and repeats over at least 10.5 Å for its relaxation. PBE0's exact exchange is cut off at 7 Å in both phases. No larger or smaller molecule was tried in the vapour. Its vibrations weren't calculated, so it has no vapour pressure, and the crystal's stability is untested.", "known_errors": ["In a check against measurements, rev-vdW-DF2 met our marks for enthalpies and temperatures, but missed our mark for changes between like compounds. They're mostly halides, carbonyls, cyclopentadienyls and β-diketonates, with no amide or alkoxide. Some vibrations, single points and gases' shapes were redone after its first scores.", "On 69 measured crystals the enthalpy's mean error was 13% in rev-vdW-DF2, 13% in r²SCAN-D4, 19% in r²SCAN+rVV10 and 11% in PBE0-D4, with biases of +8%, +3%, +17% and +3%. Part of that is the measurements', as two of one compound differ by 13% on average, in the 39 that have several. In rev-vdW-DF2 the change between 92 like pairs was off by 14 kJ/mol (81% of its mean size), with the right sign in 40 of the 53 changes of 10 kJ/mol or more.", "On 29, the kelvins at which a measured pressure is reached were off by 8%, 12%, 8% and 12%, in that order of methods, and the pressures by a mean 1.0, 1.6, 1.0 and 1.7 powers of ten. For the 16 metal-organics, hypothetical packings included, log10 of the calculated pressure over the measured one averaged +1.2, +1.9, +0.1 and +2.4, and 9 M(acac)3's entropies of sublimation were 12 to 20% too high, which r²SCAN+rVV10's high enthalpies offset.", "Hypothetical packings were off by 24% in 25 enthalpies and 15% in 6 temperatures, in rev-vdW-DF2. The worst temperature, ZrBr4's, was off by -44%.", "A second DFT program, our DFT code, repeated 44 early crystals' static energies on the same structures. It differed by a mean 1.5% in r²SCAN+rVV10, but was always lower in rev-vdW-DF2: by 4 to 7% for compounds with carbon, and by up to 18% for halides.", "In small crystals, 680 eV (six tested) or finer grids (five) moved the static energies by 0.6% at most. Another 3 Å on the least vacuum and the mesh's least repeat (eleven) moved them by up to 0.3%, or 2% in SbI3. A larger cell for the vibrations moved six crystals' entropies by up to 1.6%, and their lowest optical modes by up to 7%, but in 39 whose first cell had forces of over 0.04 eV/Å it moved the entropy by up to 6%, and in 17 of those a low mode by 10 to 58%. ", "For a random 30 early molecules of over 35 atoms, a longer search of the gas's shapes, from another seed, gained at most 0.6 kJ/mol (0.3% of the static energy). "], "spin": {"net_unpaired_electrons": "0", "about": "No other spin of the crystal's own molecule was calculated. The 4f shell of Nd is held in the core, and isn't counted."}, "sublimation": [{"change": "Nd(C2H12B2N)3(thf), crystal → Nd(C2H12B2N)3(thf), gas", "static_energy_kJ_per_mol": {"rev-vdW-DF2": 142.6, "r²SCAN-D4": 115.9, "r²SCAN+rVV10": 134.6, "PBE0-D4": 116.2, "range": "26.7 kJ/mol, 21% of their mean size"}, "enthalpy_at_298_K_kJ_per_mol_guessed_as_2RT_less": {"rev-vdW-DF2": 137.7, "r²SCAN-D4": 111.0, "r²SCAN+rVV10": 129.7, "PBE0-D4": 111.2, "range": "26.7 kJ/mol, 22% of their mean size"}}], "parts_of_the_first_static_energy_kJ_per_mol": {"parting_the_rigid_molecules_in_rev-vdW-DF2": 149.5, "their_relaxing_in_the_gas_in_rev-vdW-DF2": -6.9, "the_D4_term_of_r²SCAN-D4": 79.2, "the_D4_term_of_PBE0-D4": 123.3}, "in_rev-vdW-DF2": {"mean_bonds_Å": {"measured": {"Nd–O": 2.504, "Nd–B": 2.877}, "relaxed_crystal": {"Nd–O": 2.514, "Nd–B": 2.868}, "gas": {"Nd–O": 2.541, "Nd–B": 2.86}}, "crystal": {"density_g_per_cm3": 1.271, "short_contacts_between_molecules_Å": {"H···H": 1.91, "C···H": 2.7, "B···H": 2.89}, "space_group": "Pca2_1", "hall_symbol": "P 2c -2ac", "cell_Å_and_degrees": [21.502, 10.308, 20.36, 90.0, 90.0, 90.0], "fractional_sites": "Nd 0.4976 0.1114 0.0025; Nd 0.7712 0.4756 0.8019; O 0.5434 0.3184 0.9604; O 0.8023 0.3683 0.9085; N 0.3781 0.2348 0.0995; N 0.6206 0.9762 0.0920; N 0.4512 0.9497 0.8614; N 0.6636 0.2519 0.7417; N 0.9100 0.4999 0.7185; N 0.7186 0.7694 0.8673; C 0.5132 0.3978 0.9093; C 0.5829 0.4038 0.0011; C 0.5509 0.5223 0.9074; C 0.5674 0.5411 0.9799; C 0.3184 0.3030 0.0860; C 0.3857 0.2226 0.1719; C 0.6552 0.0273 0.1498; C 0.6472 0.8478 0.0744; C 0.4879 0.8956 0.8059; C 0.3840 0.9247 0.8491; C 0.8565 0.4082 0.9481; C 0.7564 0.3067 0.9522; C 0.8478 0.3428 0.0144; C 0.7767 0.3416 0.0213; C 0.6059 0.2070 0.7748; C 0.6698 0.1811 0.6785; C 0.9499 0.3976 0.6894; C 0.9419 0.6266 0.7095; C 0.7552 0.8720 0.9013; C 0.6525 0.8103 0.8643; B 0.4339 0.3150 0.0697; B 0.3778 0.0952 0.0663; B 0.6276 0.0737 0.0323; B 0.5489 0.9624 0.1089; B 0.4715 0.8829 0.9282; B 0.4636 0.1007 0.8667; B 0.6606 0.4039 0.7297; B 0.7210 0.2210 0.7875; B 0.8438 0.5015 0.6837; B 0.9018 0.4701 0.7939; B 0.7451 0.7485 0.7954; B 0.7263 0.6381 0.9064; H 0.4647 0.4152 0.9243; H 0.5134 0.3412 0.8636; H 0.5730 0.3830 0.0528; H 0.6317 0.3783 0.9910; H 0.5243 0.6037 0.8870; H 0.5933 0.5087 0.8777; H 0.6071 0.6064 0.9875; H 0.5269 0.5790 0.0073; H 0.2797 0.2478 0.1077; H 0.3115 0.3100 0.0326; H 0.3197 0.4008 0.1077; H 0.3871 0.3199 0.1943; H 0.4295 0.1710 0.1821; H 0.3464 0.1680 0.1926; H 0.6497 0.9606 0.1917; H 0.6368 0.1235 0.1629; H 0.7049 0.0364 0.1376; H 0.6962 0.8596 0.0598; H 0.6207 0.8073 0.0331; H 0.6443 0.7810 0.1165; H 0.4806 0.7900 0.8030; H 0.5375 0.9154 0.8147; H 0.4738 0.9423 0.7596; H 0.3686 0.9778 0.8051; H 0.3573 0.9584 0.8918; H 0.3761 0.8201 0.8424; H 0.4348 0.4271 0.0883; H 0.3321 0.0324 0.0816; H 0.6818 0.0948 0.0190; H 0.5396 0.8942 0.1566; H 0.4664 0.7658 0.9261; H 0.4530 0.1562 0.8153; H 0.4299 0.3093 0.0092; H 0.4827 0.2618 0.0884; H 0.3793 0.1099 0.0061; H 0.4250 0.0370 0.0853; H 0.6009 0.1748 0.0485; H 0.6016 0.0259 0.9835; H 0.5229 0.9134 0.0603; H 0.5282 0.0728 0.1192; H 0.5261 0.9124 0.9393; H 0.4370 0.9252 0.9721; H 0.5188 0.1153 0.8828; H 0.4291 0.1462 0.9099; H 0.8984 0.3774 0.9215; H 0.8556 0.5150 0.9523; H 0.7577 0.2012 0.9432; H 0.7102 0.3437 0.9388; H 0.8715 0.3965 0.0538; H 0.8662 0.2430 0.0132; H 0.7590 0.4383 0.0352; H 0.7594 0.2705 0.0571; H 0.5651 0.2280 0.7438; H 0.6013 0.2566 0.8223; H 0.6087 0.1016 0.7835; H 0.6728 0.0762 0.6880; H 0.7125 0.2135 0.6539; H 0.6294 0.2009 0.6469; H 0.9596 0.4213 0.6379; H 0.9260 0.3035 0.6924; H 0.9944 0.3926 0.7161; H 0.9877 0.6238 0.7337; H 0.9137 0.7040 0.7316; H 0.9482 0.6463 0.6567; H 0.7518 0.9632 0.8734; H 0.8041 0.8410 0.9039; H 0.7372 0.8865 0.9514; H 0.6336 0.8226 0.9142; H 0.6255 0.7359 0.8382; H 0.6491 0.9032 0.8378; H 0.6166 0.4342 0.6952; H 0.7244 0.1065 0.8009; H 0.8479 0.5196 0.6247; H 0.9516 0.4558 0.8205; H 0.7424 0.8468 0.7624; H 0.7100 0.6469 0.9636; H 0.6562 0.4575 0.7840; H 0.7097 0.4377 0.7024; H 0.7131 0.2856 0.8377; H 0.7695 0.2552 0.7593; H 0.8186 0.3960 0.6948; H 0.8132 0.5914 0.7080; H 0.8713 0.3686 0.7988; H 0.8737 0.5615 0.8203; H 0.7131 0.6628 0.7686; H 0.7996 0.7119 0.8006; H 0.6945 0.5531 0.8789; H 0.7819 0.6096 0.9034"}, "gas": {"Nd(C2H12B2N)3(thf)": {"search": "The learned potential OrbMol-v2 relaxed 24 shaken starts, with any groups turned, and no other isomer tried. DFT relaxed the shape that it has in the crystal's start, and the potential's lowest. They ended within 0.3 kJ/mol.", "ligand_atoms_at_bonding_distance": "Nd has 6 B and 12 H and 1 O", "dipole_D": 4.37, "structure_Å": "Nd -0.261 -0.092 0.088; O 1.637 1.072 -1.139; N 1.625 -2.160 2.165; N -1.966 -1.603 -2.517; N -1.914 2.538 1.627; C 2.367 2.218 -0.586; C 2.503 0.366 -2.098; C 3.555 2.414 -1.514; C 3.886 0.971 -1.911; C 2.507 -1.805 3.305; C 1.618 -3.636 1.999; C -1.522 -2.674 -3.445; C -3.359 -1.214 -2.858; C -2.730 3.621 1.020; C -1.892 2.717 3.101; B 2.156 -1.462 0.850; B 0.151 -1.639 2.458; B -1.001 -0.355 -2.656; B -1.901 -2.142 -1.023; B -2.554 1.131 1.259; B -0.444 2.603 1.048; H 2.688 1.959 0.438; H 1.671 3.064 -0.546; H 2.459 -0.708 -1.872; H 2.093 0.547 -3.104; H 4.386 2.931 -1.015; H 3.260 3.001 -2.399; H 4.493 0.897 -2.823; H 4.417 0.460 -1.093; H 2.507 -0.714 3.427; H 3.534 -2.148 3.102; H 2.128 -2.272 4.226; H 0.959 -3.896 1.160; H 1.238 -4.110 2.916; H 2.638 -3.992 1.787; H -2.177 -3.552 -3.338; H -0.493 -2.960 -3.190; H -1.551 -2.304 -4.481; H -3.396 -0.829 -3.888; H -3.689 -0.430 -2.164; H -4.022 -2.087 -2.759; H -3.759 3.568 1.406; H -2.746 3.485 -0.069; H -2.286 4.600 1.258; H -1.438 3.688 3.352; H -1.298 1.910 3.548; H -2.919 2.670 3.494; H 3.303 -1.774 0.587; H -0.296 -2.102 3.487; H -0.929 0.051 -3.799; H -2.581 -3.136 -0.870; H -3.705 1.044 1.634; H 0.075 3.685 1.240; H 2.069 -0.242 1.025; H 1.422 -1.814 -0.089; H 0.204 -0.407 2.523; H -0.569 -1.991 1.512; H 0.110 -0.726 -2.263; H -1.429 0.552 -1.926; H -2.325 -1.248 -0.279; H -0.715 -2.386 -0.771; H -2.489 1.011 0.032; H -1.882 0.253 1.817; H -0.513 2.368 -0.167; H 0.236 1.727 1.608"}}}, "run_times": ["r²SCAN single point on a molecule, to choose its spin, in VASP (65 atoms): 73 s on 16 vCPUs (Intel Xeon).", "rev-vdW-DF2 relaxation of a crystal and its cell in VASP, 2 runs (520 atoms): 5,868 to 11,309 s each on 32 vCPUs (AMD EPYC).", "single points on a crystal, up to r²SCAN+rVV10, in VASP (520 atoms): 3,030 s on 32 vCPUs (AMD EPYC).", "single points on a crystal, up to PBE0, in VASP (520 atoms): 9,744 s on 32 vCPUs (AMD EPYC).", "rev-vdW-DF2 single point on a molecule in its crystal's shape, in VASP, 2 runs (65 atoms): 123 to 181 s each on 16 vCPUs (AMD EPYC).", "a search of a molecule's shapes, with the learned potential OrbMol-v2 (65 atoms): 142 s on 8 vCPUs (AMD EPYC).", "rev-vdW-DF2 relaxation of a molecule in VASP, 2 runs (65 atoms): 1,086 to 1,596 s each on 16 vCPUs (AMD EPYC, Intel Xeon).", "single points on a molecule, up to r²SCAN+rVV10, in VASP (65 atoms): 793 s on 16 vCPUs (AMD EPYC).", "single points on a molecule, up to PBE0, in VASP (65 atoms): 1,244 s on 16 vCPUs (AMD EPYC)."]}